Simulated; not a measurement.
{"formula": "Mg4AuGe", "space_group": "P4/mmm", "property": "electric field gradients and quadrupole couplings", "method": {"name": "r²SCAN", "program": "dft", "known_error": "These runs use's own PAW data, which differ from the ground state's."}, "notes": ["The gradients are for atoms at rest. Vzz is the tensor's principal value of largest size. A coupling is the size of eQVzz/h, for the isotope's tabulated quadrupole moment Q (Stone, IAEA, INDC(NDS)-0833, 2021).", "Spin–orbit coupling is left out, which can move the gradients at and beside Au. In our tests it moved some heavy elements' by next to nothing, and Bi's in Bi₂Se₃ by over half."], "caution": "Some of these results are doubtful; see the notes after them.", "structure": {"cell": {"a": 4.493, "c": 6.456}, "sites": [["Mg", "4i", 0, 0.5, 0.2478], ["Au", "1a", 0, 0, 0], ["Ge", "1d", 0.5, 0.5, 0.5]], "relaxed_in": "r²SCAN", "starting_structure": "a calculated one from the Alexandria database"}, "values": {"sites": {"Mg": {"Vzz_1e21_V_per_m2": -0.11, "asymmetry": 0.65, "isotope": "25Mg", "quadrupole_coupling_size_MHz": 0.506, "highest_NQR_line_MHz": 0.142}, "Au": {"Vzz_1e21_V_per_m2": -7.15, "asymmetry": 0.0, "Vzz_axis": "along c", "isotope": "197Au", "quadrupole_coupling_size_MHz": 94.5, "highest_NQR_line_MHz": 47.3}, "Ge": {"Vzz_1e21_V_per_m2": 2.53, "asymmetry": 0.0, "isotope": "73Ge", "quadrupole_coupling_size_MHz": 12.0, "highest_NQR_line_MHz": 2.0}}}, "ground_state": {"method": "r²SCAN", "program": "dft", "energy_above_hull_meV_per_atom": 66, "magnetic_order": "none"}, "notes_on_the_results": {"notes": ["By Löwdin's projections in the DFT code, Au's d orbitals hold 9.85 electrons, and dxy + dx²−y² − (dxz + dyz)/2 − dz² is 0.00, with z along the axis of Vzz. These counts move charge from anions to cations, so they compare only between sites with like neighbours, and to about 0.03 electron. A positive imbalance makes Vzz more positive, but uneven p orbitals, which aren't counted, often outweigh it.", "The gradient at Au is less sure than the known error says. Those of linear gold(I) were 11 to 38% too small, and those of square-planar gold(III) up to 1.9 mm/s off, most of all where the measured one is near zero.", "At Mg and Ge, a coarser mesh of k-points may change the gradient by up to a quarter, or by 0.04 × 10²¹ V/m² where it is small."]}, "run_times": {"this_property": ["r²SCAN single point with electric field gradients (6 atoms, 2,916 k-points): 28 s on 4 vCPUs (Intel Xeon).", "r²SCAN single point with electric field gradients on a coarser k-mesh as a check (6 atoms, 1,372 k-points): 20 s on 4 vCPUs (Intel Xeon).", "r²SCAN single point (6 atoms, 640 k-points): 13 s on 4 vCPUs (AMD EPYC).", "Together these used 4.1 vCPU-minutes."]}}